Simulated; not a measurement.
{"formula": "NiB", "space_group": "I4_1/amd", "property": "surface energy and work function", "of": {"face": "(1 0 1)", "termination": "Ni, with B at 0.41 Å and Ni at 0.72 Å beneath it as cut"}, "method": {"name": "r²SCAN on a slab", "program": "dft", "known_error": "In our r²SCAN tests, work functions were 0.2 eV too low on average and up to 0.7 (37 faces of 16 crystals), and five elements' mean surface energies within 21% of measurement; compounds' are untested."}, "notes": ["The slab has no spin, so any moment that Ni would take up at the face is left out.", "The surface stress is rough: in our test on one face of a metal, it went from 0.8 to 1.9 N/m with the mesh and the thickness.", "The slab is bare and stoichiometric. A learned potential (PET-OMat) chose its cut and starting positions, from which r²SCAN relaxed it. A reconstruction may have been missed, and no other thickness was tried."], "caution": "The crystal's structure or ground state is in some doubt; see the notes after the results.", "values": {"surface_energy_J_per_m2": 2.39, "work_function_eV": 4.87, "tensile_surface_stress_averaged_over_directions_N_per_m": 1.5, "outer_atoms_move_out_from_slab_middle_A": {"Ni": -0.22}}, "structure": {"origin_choice": 2, "cell": {"a": 2.938, "c": 14.663}, "sites": [["Ni", "8e", 0, 0.25, 0.0737], ["B", "8e", 0, 0.25, 0.2157]], "relaxed_in": "r²SCAN", "starting_structure": "a guess, made by putting other elements into another crystal's structure, and relaxing or resizing it with learned potentials", "slab": {"atoms": 32, "thickness_A": 11.5, "surface_cell": {"a": 2.94, "b": 7.62, "gamma": 101.1}}}, "ground_state": {"method": "r²SCAN", "program": "dft", "energy_above_hull_meV_per_atom": 20, "magnetic_order": "none"}, "notes_on_the_results": {"notes": ["The cut breaks 45.5 Ni–B (2.16 Å), 31.9 Ni–Ni (2.56 to 2.61 Å) and 4.6 B–B (1.78 Å) bonds per nm², for the two new faces together.", "The remaining notes are on the crystal's structure and ground state.", "Another structure of this formula, a measured one (COD 9008947) in space group Cmcm, lies 18 meV per atom below the crystal."]}, "run_times": {"this_property": ["The learned potential PET-OMat, first guess at the structure, which DFT may not use (8 atoms): 8 s on 4 vCPUs (Intel Xeon).", "The learned potential PET-OMat, screening and relaxations of candidate slabs, 4 runs (at most 112 atoms): from 26 s (1 face) to 3.1 min (12 faces) on 16 vCPUs, summing to 4.8 min.", "r²SCAN relaxation in a fixed cell, 3 runs (cell with vacuum): from 20 s (16 atoms, 169 k-points, 7 steps) to 69 s (32 atoms, 65 k-points, 7 steps) on 16 vCPUs (Intel Xeon), summing to 2.1 min.", "r²SCAN single point, 2 runs (cell with vacuum): 56 s (40 atoms, 104 k-points) and 56 s (32 atoms, 152 k-points) on 16 vCPUs (Intel Xeon).", "r²SCAN single point, 4 runs: from 53 s (16 atoms, 361 k-points, cell with vacuum) to 2.0 min (8 atoms, 3,496 k-points) on 4 vCPUs (Intel Xeon), summing to 5.9 min.", "Together these used 2.7 vCPU-hours.", "These runs were for 3 cuts of its faces together."]}}